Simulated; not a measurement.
{"formula": "CsBeUS4", "space_group": "P2_1/m", "property": "orbital make-up of the electronic states", "method": {"name": "r²SCAN+rVV10, with Löwdin's projections of the states", "program": "our DFT code", "known_error": "In our tests on 61 crystals, our DFT code and VASP agreed within 0.05 eV on a centre and 1 point on a share nine times in ten, but another choice of orbitals often changes a share by 10 to 60% of itself, and typically moves a centre by 0.1 eV, or by 0.3 for an early metal's d and 0.7 for a metal's p."}, "notes": ["Our DFT code projects the states on free atoms' orbitals, made orthogonal by Löwdin's method, and our own script averages over energy, so counts and shares are approximate.", "A shell's centre is the mean energy of the middle 80% of its filled states, over all its element's atoms, and its marks are the means around their 10% and 90% points. Its count includes its share of the bonds, so a formally empty shell has one too.", "Energies are from the valence-band top, and states are counted down to −12 eV, or −17 for Cs 5p, U 6d and S 3p. A shell may have gaps between its marks, so its centre is a mean and needn't be a level. Weight in a distant band can pull a mark far out, and the centre too.", "In reality the 5f states of U are much changed by spin–orbit coupling and by correlation, which are left out, so their figures are only a rough guide.", "The shares of the highest filled and the lowest empty state are means over any states that are degenerate with them. Those within 0.3 eV can differ, since a flatter band nearby can outweigh that state.", "The rest of the states lies in shells that aren't named, such as most elements' outer s, or in no orbital, as between the atoms. Most metals' empty p shells aren't projected on, so their neighbours' counts and shares take in part of that weight.", "The empty d shell of Cs isn't projected on, so the other atoms' shares take in part of that weight.", "The d shell of U is wide enough to take in part of the neighbours' states, so its weight in the filled states can be too high.", "These states are calculated without spin–orbit coupling, which would split Cs 5p.", "The remaining notes are on the crystal's structure and ground state.", "A partly filled 5f shell has several states in r²SCAN, and a calculation can end in one that is up to 0.1 eV per atom above the lowest, with another gap and another ranking of the magnetic orders.", "The ground state's moments on uranium are the spins alone, without the orbital moments that spin–orbit coupling brings. The real moments on uranium, and their order, may be quite different, or they may vanish.", "r²SCAN puts the filled 5f levels of uranium too high and the empty ones too low, so the real gap may be much wider than r²SCAN's.", "The ground state's two gaps alone don't show whether spin–orbit coupling has inverted the bands.", "r²SCAN+rVV10 can choose the wrong magnetic order, or give one to a crystal that really has none."], "structure": {"cell": {"a": 6.091, "b": 6.349, "c": 9.208, "beta": 107.97}, "sites": [["Cs", "2e", 0.2022, 0.25, 0.4477], ["Be", "2e", 0.1302, 0.25, 0.8431], ["U", "2e", 0.6896, 0.25, 0.9484], ["S", "2e", 0.1329, 0.25, 0.0703], ["S", "2e", 0.7926, 0.25, 0.698], ["S", "4f", 0.3294, 0.5041, 0.8096]], "relaxed_in": "r²SCAN+rVV10", "starting_structure": "a calculated one from the Alexandria database"}, "values": {"filled_shells": {"Cs 5p": {"electrons_per_atom": 6.0, "centre_eV": -7.96, "lower_mark_eV": -8.2, "upper_mark_eV": -7.5}, "U 6d": {"electrons_per_atom": 2.5, "centre_eV": null, "lower_mark_eV": null, "upper_mark_eV": -1.7}, "U 5f": {"electrons_per_atom": 2.8, "centre_eV": -1.17, "lower_mark_eV": -2.8, "upper_mark_eV": -0.2}, "S 3p": {"electrons_per_atom": 4.5, "centre_eV": -2.37, "lower_mark_eV": -4.3, "upper_mark_eV": -1.0}}, "shares_within_0.3_eV_of_the_valence_band_top_percent": {"U 5f": 70, "S 3p": 26, "U 6d": 2, "the rest": 2}, "shares_within_0.3_eV_of_the_conduction_band_bottom_percent": {"U 5f": 81, "S 3p": 15, "U 6d": 1, "the rest": 2}, "shares_of_the_highest_filled_state_percent": {"S 3p": 90, "U 6d": 6, "U 5f": 2, "the rest": 2}, "shares_of_the_lowest_empty_state_percent": {"U 5f": 93, "S 3p": 4, "U 6d": 1, "the rest": 2}}, "ground_state": {"method": "r²SCAN+rVV10", "program": "our DFT code", "energy_above_hull_meV_per_atom": 45, "magnetic_order": "antiferromagnetic"}, "notes_on_the_results": {"notes": ["Part of U 6d lies far down, among the s bands, which pull its lower mark down to −12.3 eV, and can pull its centre too, which comes out at −4.72 eV, so neither is given as a value.", "The highest energy at which Cs 5p holds most of the states is −7.71 eV, and the next band begins 2.40 eV above that."]}, "run_times": {"this_property": ["Our DFT code, r²SCAN+rVV10 single point with density of states (28 atoms, 60 k-points, 350-point k-mesh for the density of states, spin-polarised): 12 min on 16 vCPUs (Intel Xeon)."]}}